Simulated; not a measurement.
{"formula": "Mg2AgAuGa", "space_group": "P2_1/m", "property": "electric field gradients and quadrupole couplings", "method": {"name": "r²SCAN", "program": "dft", "known_error": "These runs use's own PAW data, which differ from the ground state's."}, "notes": ["The gradients are for atoms at rest. Vzz is the tensor's principal value of largest size. A coupling is the size of eQVzz/h, for the isotope's tabulated quadrupole moment Q (Stone, IAEA, INDC(NDS)-0833, 2021). A site's number counts its element's sites in the structure's order.", "Spin–orbit coupling is left out, which can move the gradients at and beside Au. In our tests it moved some heavy elements' by next to nothing, and Bi's in Bi₂Se₃ by over half."], "caution": "Some of these results are doubtful; see the notes after them.", "values": {"sites": {"Mg1": {"Vzz_1e21_V_per_m2": 0.71, "asymmetry": 0.08, "isotope": "25Mg", "quadrupole_coupling_size_MHz": 3.39, "highest_NQR_line_MHz": 1.02}, "Mg2": {"Vzz_1e21_V_per_m2": 0.56, "asymmetry": 0.02, "isotope": "25Mg", "quadrupole_coupling_size_MHz": 2.7, "highest_NQR_line_MHz": 0.81}, "Ag": {"Vzz_1e21_V_per_m2": 6.84, "asymmetry": 0.35}, "Au": {"Vzz_1e21_V_per_m2": 11.4, "asymmetry": 0.11, "Vzz_axis": "at 38° to its shortest bond (to Ga)", "isotope": "197Au", "quadrupole_coupling_size_MHz": 151, "highest_NQR_line_MHz": 75.5}, "Ga": {"Vzz_1e21_V_per_m2": 6.0, "asymmetry": 0.25, "isotope": "69Ga", "quadrupole_coupling_size_MHz": 24.8, "highest_NQR_line_MHz": 12.5}}}, "structure": {"cell": {"a": 5.955, "b": 4.365, "c": 7.518, "beta": 111.21}, "sites": [["Mg", "2e", 0.0278, 0.25, 0.1956], ["Mg", "2e", 0.6088, 0.25, 0.4162], ["Ag", "2e", 0.1025, 0.25, 0.6151], ["Au", "2e", 0.653, 0.25, 0.8044], ["Ga", "2e", 0.3385, 0.25, 0.9829]], "relaxed_in": "r²SCAN", "starting_structure": "a calculated one from the Alexandria database"}, "ground_state": {"method": "r²SCAN", "program": "dft", "energy_above_hull_meV_per_atom": 41, "magnetic_order": "none"}, "notes_on_the_results": {"notes": ["By Löwdin's projections in the DFT code, Au's d orbitals hold 9.71 electrons, and dxy + dx²−y² − (dxz + dyz)/2 − dz² is −0.02, with z along the axis of Vzz. These counts move charge from anions to cations, so they compare only between sites with like neighbours, and to about 0.03 electron. A positive imbalance makes Vzz more positive, but uneven p orbitals, which aren't counted, often outweigh it.", "The gradient at Au is less sure than the known error says. Those of linear gold(I) were 11 to 38% too small, and those of square-planar gold(III) up to 1.9 mm/s off, most of all where the measured one is near zero.", "At Mg1, Mg2, Ag and Ga, a coarser mesh of k-points may change the gradient by up to a quarter, or by 0.04 × 10²¹ V/m² where it is small."]}, "run_times": {"this_property": ["r²SCAN single point with electric field gradients (10 atoms, 2,178 k-points): 99 s on 16 vCPUs (Intel Xeon).", "r²SCAN single point with electric field gradients on a coarser k-mesh as a check (10 atoms, 1,080 k-points): 3.0 min on 4 vCPUs (Intel Xeon).", "r²SCAN single point (10 atoms, 490 k-points): 18 s on 16 vCPUs (AMD EPYC).", "Together these used 43 vCPU-minutes."]}}